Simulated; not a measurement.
{"formula": "Hg4Se3S", "space_group": "Pmn2_1", "property": "relaxed structure and formation energy", "method": {"name": "r²SCAN+rVV10", "program": "our DFT code", "known_error": "On compounds with a large volume per atom in our tests, it missed measured formation enthalpies by 0.06 eV per atom and volumes by 1.7% on average. Its competing phases and elements may have used any of our builds. Put on one zero, their energies agreed within 0.13 meV per atom in nine of ten, but about one magnetic run in fifty ended in another state."}, "notes": ["A learned potential took the relaxation's first steps, and DFT finished it. No distortion of lower symmetry was looked for, except any that an order of spins or orbitals brings, so the crystal may be unstable against one.", "The values with spin–orbit coupling rest on a further run, with no atom moved. All the others leave it out. In our tests on six compounds, our DFT code and VASP differed by 0.01 eV per atom on average in the coupling's effect on the formation energy.", "The hull is built from a list of measured and predicted phases of these elements, in the same method. Most of those were relaxed by a learned potential and then loosely by DFT, which in a few left the potential's cell as it was.", "A label such as Hg1 counts that element's sites, in the structure's order.", "The formation energy is relative to solid Hg, trigonal Se and orthorhombic S₈.", "Our list of phases has no other structure of this formula, so none was compared."], "caution": "Some of these results are doubtful; see the notes after them.", "structure": {"cell": {"a": 8.591, "b": 7.447, "c": 7.035}, "sites": [["Hg", "2a", 0, 0.1547, 0], ["Hg", "2a", 0, 0.8276, 0.4856], ["Hg", "4b", 0.244, 0.671, 0.0025], ["Se", "2a", 0, 0.1619, 0.6215], ["Se", "4b", 0.2486, 0.333, 0.1232], ["S", "2a", 0, 0.8319, 0.1219]], "relaxed_in": "r²SCAN+rVV10", "before_relaxation": {"source": "a calculated one from the Alexandria database", "space_group": "Pmn2_1", "cell": {"a": 8.763, "b": 7.586, "c": 7.163}, "sites": [["Hg", "2a", 0, 0.1543, 0], ["Hg", "2a", 0, 0.8303, 0.4855], ["Hg", "4b", 0.2439, 0.6696, 0.0017], ["Se", "2a", 0, 0.1638, 0.6208], ["Se", "4b", 0.249, 0.3317, 0.1219], ["S", "2a", 0, 0.831, 0.121]]}}, "values": {"formation_energy_eV_per_atom": -0.217, "energy_above_hull_meV_per_atom": 34, "cohesive_energy_eV_per_atom": 1.99, "band_gap_eV": 0.0, "states_at_fermi_level_per_eV_per_atom": 0.005, "unenhanced_sommerfeld_coefficient_mJ_per_K2_per_mol_of_atoms": 0.012, "density_g_per_cm3": 7.91, "volume_Å3_per_atom": 28.13, "magnetic_order": "none", "formation_energy_with_spin_orbit_eV_per_atom": -0.229, "band_gap_with_spin_orbit_eV": 0.0, "states_at_fermi_level_with_spin_orbit_per_eV_per_atom": 0.001, "dimensions_of_bonding": 3, "is_polar": true, "nearest_neighbours_Å": {"Hg–S": 2.55, "Hg–Se": 2.65}, "neighbours": {"Hg1": "1 S at 2.55 Å and 3 Se at 2.66 Å [HgSSe₃ tetrahedron]", "Hg2": "1 S at 2.56 Å and 3 Se (2 at 2.65 and 1 at 2.67 Å) [HgSSe₃ tetrahedron]", "Hg3": "1 S at 2.56 Å and 3 Se (2 at 2.66 and 1 at 2.67 Å) [HgSSe₃ tetrahedron]", "Se1": "4 Hg (3 at 2.66 and 1 at 2.67 Å)", "Se2": "4 Hg (1 at 2.65, 2 at 2.66 and 1 at 2.67 Å)", "S": "4 Hg (1 at 2.55 and 3 at 2.56 Å)"}, "lowest_mixture_of_other_formulas": [{"formula": "HgSe", "space_group": "P3_221", "share_of_atoms": 0.75, "formation_energy_eV_per_atom": -0.254, "structure_is_from": "the Materials Project"}, {"formula": "HgS", "space_group": "P3_221", "share_of_atoms": 0.25, "formation_energy_eV_per_atom": -0.242, "structure_is_from": "the Materials Project"}], "energy_above_that_mixture_meV_per_atom": 34}, "notes_on_the_results": {"notes": ["The states at the Fermi level are averaged over about 0.1 eV. The mesh of k-points doesn't resolve so few, so they and the Sommerfeld coefficient are only rough.", "Through its 3 Se and 1 S, each Hg shares corners with 12 Hg (Hg–S/Se–Hg 108 to 111°).", "The HgSe in the mixture lies 24 meV per atom below its usual form, which is in space group F-43m (COD 9000047).", "The relaxed crystal is itself among the listed phases, one from Alexandria.", "No lower state came from starting with parallel spins.", "Any gap is under 0.05 eV, as the valence and conduction bands touch or nearly do. They are at most 0.01 eV apart.", "With spin–orbit coupling any gap is at most 0.04 eV.", "Its bands, in r²SCAN+rVV10, touch or overlap only slightly, and that functional can close a real gap."]}, "run_times": {"relaxation_and_ground_state": ["The learned potential PET-MAD, first guess at the structure, which DFT may not use (16 atoms): 16 s on 4 vCPUs (AMD EPYC).", "Our DFT code, r²SCAN+rVV10 single point (16 atoms, 24 k-points, spin-polarised): 12 s on 16 vCPUs (AMD EPYC).", "Our DFT code, r²SCAN+rVV10 single point, 4 runs (16 atoms): from 37 s (72 k-points, light settings) to 96 s (200 k-points) on 4 vCPUs (Intel Xeon), summing to 4.2 min.", "Our DFT code, r²SCAN+rVV10 relaxation (16 atoms, 96 k-points, 5 steps): 5 s on one H100 GPU.", "Our DFT code, r²SCAN+rVV10 single point with band energies (16 atoms, 96 k-points, bands at 126 k-points): 42 s on 16 vCPUs (AMD EPYC).", "Our DFT code, r²SCAN+rVV10 single point with band energies, 2 runs (16 atoms, 96 k-points): 54 s (bands at 4 k-points) and 54 s (bands at 7 k-points) on 4 vCPUs (Intel Xeon 6975P-C).", "Our DFT code, r²SCAN+rVV10 single point with density of states (16 atoms, 54 k-points, 432-point k-mesh for the density of states): 42 s on 16 vCPUs (AMD EPYC).", "Our DFT code, r²SCAN+rVV10+SOC single point with density of states (16 atoms, 54 k-points, 432-point k-mesh for the density of states): 6.6 min on 16 vCPUs (AMD EPYC).", "Our DFT code, r²SCAN+rVV10+SOC single point with band energies (16 atoms, 54 k-points, bands at 12 k-points): 38 s on 16 vCPUs (AMD EPYC).", "Together these used 2.8 vCPU-hours and 5 s of an H100."]}}